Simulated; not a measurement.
{"formula": "Rb2UO2Cl4", "space_group": "C2/m", "property": "effective masses", "method": {"name": "r²SCAN+rVV10 without spin–orbit coupling or phonons, as the bare bands' conductivity masses, averaged over each edge's carriers at 300 K", "program": "The DFT code and BoltzTraP2 26.3.1"}, "notes": ["A carrier's mass is the harmonic mean over directions.", "The distance to the next band is the least at one k-point, among the states within 0.1 eV of the edge.", "A density-of-states mass gives the effective density of states at 300 K, and can lie under the conductivity mass where a band isn't parabolic.", "Values are capped at 50 mₑ. A heavier mass is only rough, and the interpolation's noise can make it far too light.", "In reality an actinide's 5f bands are much changed by spin–orbit coupling and by correlation, which are left out, so the figures for any edge that is made of them are only a rough guide.", "Coordinates of k are in the reciprocal axes of the conventional cell.", "The remaining notes are on the crystal's structure and ground state.", "Where empty 5f levels set the gap, that in r²SCAN+rVV10 can be far narrower than a hybrid functional's, and we haven't tested it against measurement.", "With spin–orbit coupling a gap in r²SCAN+rVV10 is usually too narrow, so it needn't be nearer the real one than the gap without."], "caution": "Some of these results are doubtful; see the notes after them.", "values": {"electron_mass_mₑ": "over 50", "electron_masses_by_direction_mₑ": {"along c": "over 50", "along b": "over 50", "normal to the bc plane": "over 50"}, "electron_density_of_states_mass_mₑ": 38, "effective_density_of_conduction_states_at_300_K_per_cm3": 5.8e+21, "conduction_bottom_at": "zone-boundary point k = (0, 0, 0.5)", "distance_to_the_next_conduction_band_eV": 0.11, "hole_mass_mₑ": 3.8, "hole_masses_by_direction_mₑ": {"at 23° from [101]": 1.5, "at 15° from [10−1]": 11, "along b": 34}, "hole_density_of_states_mass_mₑ": 8.8, "effective_density_of_valence_states_at_300_K_per_cm3": 6.6e+20, "valence_top_at": "Γ", "distance_to_the_next_valence_band_eV": 0.16}, "structure": {"cell": {"a": 11.343, "b": 7.479, "c": 5.557, "beta": 100.81}, "sites": [["Rb", "4i", 0.3344, 0, 0.681], ["U", "2a", 0, 0, 0], ["O", "4i", 0.1239, 0, 0.2501], ["Cl", "8j", 0.1058, 0.2597, 0.7892]], "relaxed_in": "r²SCAN+rVV10", "starting_structure": "a calculated one, made by putting other elements into a structure from the Materials Project or the Crystallography Open Database and relaxing it with the learned potential PET-OMat"}, "ground_state": {"method": "r²SCAN+rVV10", "program": "dft", "energy_above_hull_meV_per_atom": 0, "magnetic_order": "none"}, "notes_on_the_results": {"notes": ["Electrons, whose edge lies at the zone-boundary point k = (0, 0, 0.5): 210 mₑ along c, 1300 along b and 7400 normal to the bc plane, with a harmonic mean of 530. Their density-of-states mass, with all bands and valleys, is 37.6 mₑ. At the edge's own wavevector, the next band lies 0.19 eV higher. Among the states within 0.1 eV of the edge, that vertical distance falls to about 0.11 eV.", "HSE06 puts the conduction bottom at zone-boundary point k = (0.5, 0.5, 0), so the electrons' masses may differ from these.", "HSE06 puts the valence top at zone-boundary point k = (1, 0, 0), so the holes' masses may differ from these.", "With spin–orbit coupling the valence top is at a point near k = (0, 0.33, 0), so the holes' masses may differ from these."], "on_the_method": {"known_error": "We have no test on bands as narrow as its electrons' and holes', whose masses depend strongly on the functional, and whose real carriers often hop as small polarons."}}, "run_times": {"this_property": ["r²SCAN+rVV10 single point with band energies, 5 runs (9 atoms, 48 k-points): from 6 s (bands at 67 k-points) to 14 s (bands at 320 k-points) on 16 vCPUs, summing to 52 s.", "r²SCAN+rVV10 single point with band energies, 2 runs (9 atoms, 48 k-points): 11 s (bands at 10 k-points) and 13 s (bands at 1 k-point) on 4 vCPUs (Intel Xeon).", "BoltzTraP2, band interpolation and Boltzmann transport (9 atoms, 8 bands, 576 irreducible k-points): 32 s on 4 vCPUs (AMD EPYC).", "Together these used 18 vCPU-minutes."]}}